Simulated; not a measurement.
{"fragment": "MoF5", "formula": "MoF5", "covered_by": "I*, 7 in the cell, or 5.2 a nm²", "face": "Mo₃Si(110)", "about": "Part of a network of reactions for the thermal atomic layer deposition of Mo3Si on itself. The slab was cut from the crystal at rev-vdW-DF2's lattice (a = 4.891 Å), and is 6.7 Å thick, with its lowest 44% of atoms held and Si outermost. In rev-vdW-DF2 it had the lowest surface energy of 15 endings of 5 low-index faces that aren't polar, each in its smallest cell, at chemical potentials midway between those of the film's equilibria with its two neighbouring solids. In rev-vdW-DF2's tests of this slab with Cl, CO and an adatom, a finer k-mesh than the energies' moved an energy of adsorption by up to 0.008 eV (0.5%), a wider cell (where the site was the same) by 0.005 eV (0.3%), and more held layers by 0.05 eV (3.1%), where the percentages are of those energies' mean size.", "method": "Plane-wave PAW DFT in our DFT code. rev-vdW-DF2 made the structures and vibrations, from starts that learned potentials proposed, and r²SCAN+rVV10, optB88-vdW and RPBE are single points on those structures. optB88-vdW is close kin to rev-vdW-DF2, so their agreement shows little. RPBE has no dispersion, so it binds large fragments too weakly, to the slab and to each other. A star marks what is adsorbed. Energies are electronic, with no zero-point energy unless they say so. PET-MAD ran with D3 dispersion. The slab is Mo48Si24, with its lowest 32 atoms held, in a cell of 1.35 nm² by 25 Å, with a dipole correction. Its k-mesh is 2×2 shifted for structures and 3×3 shifted for energies, which are extrapolated from a Gaussian smearing of 0.2 eV. Each energy had a search for lower electronic states. rev-vdW-DF2's also tested for a magnet, and the other methods have spin only where it found one. In a bond or a structure the slab's atoms are marked (s) and the layer's (l), and z is from the slab's highest atom under the layer alone. Atoms count as bonded within 1.22 times the sum of their covalent radii plus 0.1 Å, and hollows of different stacking aren't told apart. Wavenumbers are with the slab held still, so by the reduced mass the stretch of a bond to one of its atoms is too low, by up to about half where that atom is much the lighter. The layer is held still too, so the stretch of a heavy atom's bond to one of its light atoms can be several times too low. The layer's copies are spectators, and whatever the equation names is added to them. Every structure has that same count, which stay whole on the slab but are arranged anew, and its energy is taken against the layer alone, as its own search arranged it, which needn't be the lowest way. What is added can squeeze the spectators into the rest of a small cell, which can cost more than on a wide face at this coverage. Only a metal atom that is added, bare or in a complex, may bond to spectators, and not if one of its ligands is their like. Any other bond to one counts as another species, and so as another step. Whether such a layer would form, or last at a process's temperature, isn't tested here.", "the_layer_alone_in_rev-vdW-DF2": {"copies_by_their_bonds": {"I to 1 Mo and 1 Si": 7}}, "known_errors": ["Against 9 binding energies of H, O and small molecules on Ru, Rh and Ir, derived from measurements, the mean absolute error was 0.33 eV (29% of the mean size) in rev-vdW-DF2, 0.49 (43%) in r²SCAN+rVV10, 0.33 (29%) in optB88-vdW and 0.29 (25%) in RPBE. In rev-vdW-DF2, all of them were too strong. RPBE's error is mostly that of NH₃ and two alkanes, which it binds too weakly or not at all. In rev-vdW-DF2, 7 differences between them of over 0.2 eV (0.61 on average) were 25% off, and 100% had the right sign. So rev-vdW-DF2 missed our pass mark (0.2 eV and 25%, with differences under 50% off and 85% right in sign). Trends between faces are barely tested. No measured case had a halogen, a precursor or a large ligand, or was on Mo or a compound.", "In all 26 whole reactions that were checked against tabulated enthalpies (of metal halides, carbonyls and RuO₄), all four methods put the way from the gaseous precursor to the film too far uphill, by a mean 1.6 to 1.9 eV a molecule (47% to 57% of the mean size). Their spread doesn't show this error, and how it's shared among the steps is unknown.", "That check is of clean faces. Among spectators only two values were checked, water's binding among O on Ru and CO's barrier to burning among O on Rh (with 0.44 of a layer, against the measured 0.5), and the mean absolute error was 0.18 eV (20% of the mean size) in rev-vdW-DF2, 0.33 (37%) in r²SCAN+rVV10, 0.18 (21%) in optB88-vdW and 0.27 (30%) in RPBE. These are too few for a pass.", "A lower arrangement may exist. A fragment that is no step's reactant has seldom had such a start.", "Of 161 random states and tops on covered faces, a search twice as long from another seed found one lower by over 0.1 eV for 29 (18%), by 1.12 eV at most, and only a higher one for 25. It found one for 1 of the 2 that had none.", "In 14 random cases with no spin in the narrower cells, VASP's r²SCAN+rVV10 gave the saddles' heights over their two ends within 0.008 eV of this program's on average (1.0% of their mean size), and 0.04 eV at worst."], "search": "The learned potential PET-MAD relaxed 56 starts, and then 32 changes to the lowest. The starts brought the free molecule down onto the layer or into a hole in it, or took its poses from the clean face, so a lower form may lie behind a barrier. Some were set aside, as it broke up (2 starts). Another learned potential relaxed the lowest again. DFT relaxed 4 of the proposed structures.", "reaction": "MoF5(g) → MoF5*", "its_energy_eV": {"covered": {"rev-vdW-DF2": -2.19, "r²SCAN+rVV10": -2.53, "optB88-vdW": -2.23, "RPBE": -0.15, "range": "2.38 eV, 134% of their mean size (0.34 eV without RPBE)", "signs": "agree"}, "clean": {"rev-vdW-DF2": -2.89, "r²SCAN+rVV10": -3.13, "optB88-vdW": -2.91, "RPBE": -1.48}}, "rise_from_the_clean_face_eV": {"rev-vdW-DF2": 0.7, "r²SCAN+rVV10": 0.6, "optB88-vdW": 0.68, "RPBE": 1.33, "range": "0.73 eV, 88% of their mean size (0.10 eV without RPBE)", "signs": "agree"}, "entrance": "PET-MAD pressed the molecule through the layer onto the slab and lifted it off in several ways, and DFT relaxed only the highest point of the lowest one or two, with the height of its centre held and springs that keep its bonds from stretching far, which can raise it. A point whose layer then moved by over 0.8 Å is passed over, so the easiest way in may be lower. It lay 1.7 Å from the slab, and at -1.48 eV against the free molecule in rev-vdW-DF2. So no clear barrier over the gas was seen, but the potential may hide one further in. In rev-vdW-DF2 it takes 1.6 eV/Å to hold it there, so it's on a steep slope, and the top lies elsewhere. The layer moved by up to 0.8 Å in that relaxation, so a point further in may lie higher.", "in_rev-vdW-DF2": {"bonded": "Mo to 3 Mo and 3 Si; F to 1 Mo; F to 1 Si (×3)", "bonded_on_the_clean_face": "Mo to 3 Mo and 3 Si; F to 1 Mo; F to 1 Si (×3)", "bonds_to_the_slab_Å": {"Mo1–Mo(s)": [2.5, 3.08, 3.08], "Mo1–Si(s)": [2.88, 2.92, 2.93], "F2–Mo(s)": [2.1], "F3–Si(s)": [1.72], "F4–Si(s)": [1.72], "F5–Si(s)": [1.73]}, "own_bonds_Å": {"Mo1–F2": 2.01, "Mo1–F3": 2.19, "Mo1–F4": 2.23, "Mo1–F5": 2.23, "Mo1–F6": 1.89}, "bader_charge_e": -2.24, "bader_charges_e": {"Mo1": 1.53, "F2": -0.65, "F3": -0.85, "F4": -0.84, "F5": -0.84, "F6": -0.58}, "work_function_eV": {"the_layer_alone": 4.86, "with_it": 5.35}, "to_the_nearest_spectators_Å": ["F2–I(l) 3.00", "F2–I(l) 3.18", "F5–I(l) 3.22"], "structure_Å": "Mo1 0.00 0.00 1.20; F2 -1.14 -1.62 1.52; F3 1.23 1.74 1.69; F4 -1.99 0.93 1.62; F5 1.52 -1.58 1.63; F6 0.02 0.03 3.10; Mo(s) -0.53 1.35 -1.51; Mo(s) 1.46 -0.06 -1.51; Mo(s) -1.01 -1.44 -0.57; Si(s) 1.52 2.15 0.05; Si(s) 1.49 -2.24 0.04; Si(s) -2.58 0.69 0.03; I(l) -1.26 -4.57 2.06; I(l) -4.23 -1.70 2.28; I(l) 4.18 0.19 2.03"}, "doubts": ["Some of these results are doubtful; see the notes after them."], "notes_on_the_results": {"doubts": ["In rev-vdW-DF2 1 of 4 starts of MoF5* on the clean face didn't stay as they were. The lowest of those became MoF4* + F*, 0.06 eV above the given state, which may be short-lived."]}, "run_times": ["a search for a fragment's layers with the learned potential PET-MAD (84 atoms): 1,198 s on 16 vCPUs (AMD EPYC).", "anneals by molecular dynamics, and relaxations with a learned potential, and not DFT (79 atoms): 34 s on one shared H100.", "relaxations with a learned potential, and not DFT, 2 runs (79 to 85 atoms): 1 s each on one shared H100.", "rev-vdW-DF2 relaxation of a slab in our DFT code, 8 runs (79 to 85 atoms): 76 to 1,197 s each on 16 vCPUs (AMD EPYC, Intel Xeon).", "rev-vdW-DF2 single point on a slab in our DFT code, with a search for lower electronic states, 5 runs (79 to 85 atoms): 55 to 937 s each on 16 vCPUs (AMD EPYC, Intel Xeon).", "a search for a fragment's poses with the learned potential PET-MAD (78 atoms): 1,354 s on 16 vCPUs (AMD EPYC).", "a search for a fragment's poses among spectators with the learned potential PET-MAD (85 atoms): 692 s on 16 vCPUs (AMD EPYC).", "r²SCAN+rVV10 single point on a slab in our DFT code, with a search for lower electronic states, 3 runs (79 to 85 atoms): 261 to 699 s each on 16 vCPUs (AMD EPYC, Intel Xeon).", "optB88-vdW single point on a slab in our DFT code, with a search for lower electronic states, 3 runs (79 to 85 atoms): 75 to 312 s each on 16 vCPUs (AMD EPYC).", "RPBE single point on a slab in our DFT code, with a search for lower electronic states, 3 runs (79 to 85 atoms): 43 to 366 s each on 16 vCPUs (AMD EPYC).", "rev-vdW-DF2 force constants of an adsorbate by finite differences in our DFT code (85 atoms): 638 s on 16 vCPUs (AMD EPYC).", "rev-vdW-DF2 relaxation with a molecule's height held in our DFT code, with the learned potential PET-MAD choosing the steps, 2 runs (85 atoms): 389 to 700 s each on 16 vCPUs (AMD EPYC)."]}